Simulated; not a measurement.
{"formula": "LiFePO4", "space_group": "Cmcm", "property": "phonon spectrum", "method": {"name": "harmonic phonons by finite displacements in r²SCAN+U", "program": "The DFT code for the forces and phonopy 4.13 for the interpolation, with our own scripts for the force constants and sums", "known_error": "In our tests of r²SCAN on magnetic insulators, mostly with a U, the highest optical frequency at Γ, without any longitudinal shift, was typically 1% from the measured one and at worst 35% (17 crystals), and the entropy, which lacks the spins' part, up to 22% too low (4)."}, "notes": ["The force constants are from frozen waves at 10 distinct wavevectors, on a superlattice that is at least 11 Å across.", "The LO–TO splitting is from Born charges and ε∞ found by perturbation theory with PBEsol+U, on the crystal as relaxed in PBEsol+U, with a U of 3.5 eV on Fe, so the longitudinal modes and the highest frequency are less sure than the rest.", "The optical frequencies at Γ are without the shift of the longitudinal modes.", "The sums over the modes are given whether or not the crystal survives to each temperature, and leave out anharmonicity, thermal expansion and the spins' part.", "An instability between the calculated wavevectors could be missed, as could a weak one to a uniform strain.", "The Debye temperature is that of a Debye spectrum with the same mean frequency, and can lie far from the usual one, which rests on the sound waves.", "The dispersion's lines are in the reciprocal axes of the conventional cell, and run from Γ up to the wave that doubles the primitive cell. A point with * is interpolated, which is least sure for the lowest branches, and can make a real mode imaginary. At ζ = 0 the longitudinal modes have their shift for that direction.", "Wavevectors q are in the reciprocal axes of the conventional cell. After ≡ comes the shortest equivalent one.", "The remaining notes are on the crystal's structure and ground state.", "The measured crystal that matches it was made under high pressure, and may be only metastable at normal pressure.", "A real form can lie above another if it is made at high pressure or temperature. DFT can also misrank two forms, as r²SCAN puts rutile above anatase, and hcp Co above bcc.", "In our tests on oxides, the gap in r²SCAN with a U missed measured ones by 0.5 eV on average, and was about as often too wide as too narrow.", "r²SCAN+U can choose the wrong magnetic order, or give one to a crystal that really has none."], "caution": "The crystal's structure or ground state is in some doubt; see the notes after the results.", "structure": {"cell": {"a": 5.588, "b": 8.252, "c": 6.15}, "sites": [["Li", "4c", 0, 0.3358, 0.25], ["Fe", "4a", 0, 0, 0], ["P", "4c", 0, 0.6494, 0.25], ["O", "8f", 0, 0.2458, 0.5449], ["O", "8g", 0.2217, 0.5349, 0.25]], "relaxed_in": "r²SCAN+U (U = 2.5 eV on Fe)", "starting_structure": "a measured one from the Crystallography Open Database"}, "values": {"has_imaginary_modes": false, "highest_frequency_cm-1": 1149, "optical_frequencies_at_gamma_cm-1": [129, 157, 170, 173, 177, 195, 220, 227, 237, 240, 243, 249, 252, 269, 298, 342, 351, 380, 398, 425, 428, 442, 452, 459, 504, 528, 548, 580, 596, 604, 624, 933, 936, 941, 955, 1017, 1044, 1050, 1100], "highest_longitudinal_frequency_at_gamma_cm-1": 1148, "frequencies_at_zone_boundary_cm-1": {"q = (0, 0, 1/2)": [98, 98, 112, 112, 150, 150, 178, 178, 216, 216, 240, 240, 245, 245, 278, 278, 280, 280, 344, 344, 405, 405, 420, 420, 431, 431, 479, 479, 539, 539, 603, 603, 628, 628, 938, 938, 945, 945, 1024, 1024, 1130, 1130], "q = (1, 0, 0) ≡ (0, 1, 0)": [98, 127, 133, 151, 154, 155, 179, 180, 182, 187, 221, 226, 233, 239, 241, 242, 272, 279, 285, 339, 388, 393, 455, 465, 466, 466, 482, 498, 522, 564, 580, 607, 626, 626, 942, 945, 949, 967, 1056, 1064, 1081, 1134], "q = (1, 0, 1/2) ≡ (0, 1, 1/2)": [107, 107, 140, 140, 174, 174, 181, 181, 205, 205, 222, 222, 236, 236, 262, 262, 272, 272, 300, 300, 414, 414, 428, 428, 462, 462, 489, 489, 547, 547, 591, 591, 626, 626, 947, 947, 955, 955, 1077, 1077, 1088, 1088], "q = (1/2, 1/2, 0)": [117, 119, 121, 144, 153, 162, 168, 186, 197, 220, 226, 233, 238, 242, 255, 257, 263, 311, 325, 335, 399, 410, 415, 436, 459, 466, 469, 488, 548, 551, 576, 587, 621, 634, 933, 939, 955, 984, 1040, 1068, 1075, 1119], "q = (1/2, 1/2, 1/2)": [129, 129, 151, 151, 169, 169, 200, 200, 208, 208, 220, 220, 246, 246, 255, 255, 273, 273, 334, 334, 412, 412, 414, 414, 447, 447, 487, 487, 543, 543, 597, 597, 620, 620, 936, 936, 974, 974, 1037, 1037, 1107, 1107]}, "dispersion_cm-1": {"(ζ, 0, 0)": {"ζ = 0": [0, 0, 0, 129, 157, 170, 173, 195, 203, 220, 227, 240, 243, 249, 252, 269, 298, 342, 349, 351, 380, 397, 425, 428, 442, 452, 459, 504, 539, 548, 580, 596, 604, 624, 933, 936, 941, 1017, 1044, 1050, 1085, 1100], "ζ = 1/2": [97, 102, 141, 148, 155, 169, 175, 183, 189, 189, 219, 245, 253, 257, 262, 267, 287, 298, 302, 331, 388, 414, 415, 436, 457, 459, 469, 494, 548, 552, 579, 597, 619, 626, 934, 938, 955, 998, 1043, 1063, 1080, 1110], "ζ = 1": [98, 127, 133, 151, 154, 155, 179, 180, 182, 187, 221, 226, 233, 239, 241, 242, 272, 279, 285, 339, 388, 393, 455, 465, 466, 466, 482, 498, 522, 564, 580, 607, 626, 626, 942, 945, 949, 967, 1056, 1064, 1081, 1134]}, "(0, ζ, 0)": {"ζ = 0": [0, 0, 0, 129, 157, 170, 173, 177, 195, 220, 227, 237, 243, 244, 249, 252, 269, 337, 342, 351, 380, 425, 428, 428, 442, 452, 459, 527, 528, 548, 596, 604, 615, 624, 936, 941, 941, 955, 1017, 1050, 1100, 1148], "ζ = 1/2": [66, 82, 133, 142, 156, 165, 165, 179, 191, 200, 214, 233, 233, 238, 240, 258, 276, 298, 305, 350, 398, 405, 434, 454, 454, 463, 470, 514, 524, 557, 587, 591, 627, 634, 941, 941, 948, 961, 1033, 1056, 1091, 1147], "ζ = 1": [98, 127, 133, 151, 154, 155, 179, 180, 182, 187, 221, 226, 233, 239, 241, 242, 272, 279, 285, 339, 388, 393, 455, 465, 466, 466, 482, 498, 522, 564, 580, 607, 626, 626, 942, 945, 949, 967, 1056, 1064, 1081, 1134]}, "(0, 0, ζ)": {"ζ = 0": [0, 0, 0, 129, 157, 173, 176, 177, 212, 220, 227, 237, 240, 243, 249, 252, 269, 298, 351, 363, 380, 397, 425, 428, 442, 459, 502, 504, 528, 548, 580, 604, 624, 625, 933, 936, 941, 955, 1017, 1044, 1100, 1140], "ζ = 1/4*": [50, 57, 87, 137, 157, 158, 177, 191, 193, 225, 234, 236, 238, 244, 260, 262, 275, 292, 349, 353, 392, 399, 422, 425, 440, 447, 486, 494, 532, 546, 588, 607, 627, 627, 935, 939, 940, 952, 1018, 1035, 1113, 1138], "ζ = 1/2": [98, 98, 112, 112, 150, 150, 178, 178, 216, 216, 240, 240, 245, 245, 278, 278, 280, 280, 344, 344, 405, 405, 420, 420, 431, 431, 479, 479, 539, 539, 603, 603, 628, 628, 938, 938, 945, 945, 1024, 1024, 1130, 1130]}}, "density_of_states": {"bin_width_cm-1": 100, "percent_of_modes": [2, 19, 22, 7, 17, 10, 5, 0, 0, 9, 7, 3]}, "mean_frequency_cm-1": 463, "mean_frequency_by_element_cm-1": {"Li": 363, "Fe": 201, "P": 643, "O": 508}, "debye_temperature_of_the_mean_frequency_K": 887, "widest_gap_cm-1": 296, "branch_groups": [{"branches": 20, "range_cm-1": [0, 363], "kinetic_energy_percent": {"O": 49, "Fe": 29, "Li": 12}}, {"branches": 10, "range_cm-1": [380, 564], "kinetic_energy_percent": {"O": 58, "Li": 34}}, {"branches": 4, "range_cm-1": [576, 636], "kinetic_energy_percent": {"O": 74, "P": 20}}, {"branches": 8, "range_cm-1": [932, 1149], "kinetic_energy_percent": {"O": 67, "P": 32}}], "zero_point_energy_meV_per_atom": 86.0, "vibrational_free_energy_meV_per_atom": {"50 K": 86, "100 K": 85, "200 K": 78, "298 K": 65, "600 K": -8, "1000 K": -156}, "vibrational_entropy_J_per_K_mol_atoms": {"50 K": 0.6, "100 K": 3.2, "200 K": 9.9, "298 K": 15.8, "600 K": 29.6, "1000 K": 41.3}, "isochoric_heat_capacity_J_per_K_mol_atoms": {"50 K": 1.7, "100 K": 6.3, "200 K": 13.0, "298 K": 16.9, "600 K": 21.9, "1000 K": 23.7}, "isochoric_specific_heat_at_298_K_J_per_g_K": 0.749, "mean_on_site_force_constant_N_per_m": {"Li": 61, "Fe": 161, "P": 1005, "O": 331}, "rms_displacement_along_one_axis_at_298_K_Å": {"Li": 0.124, "Fe": 0.076, "P": 0.065, "O": 0.084}, "rms_displacement_along_one_axis_at_0_K_Å": {"Li": 0.089, "Fe": 0.042, "P": 0.039, "O": 0.056}, "rms_displacement_by_axis_at_298_K_Å": {"Li": {"a": 0.157, "b": 0.104, "c": 0.102}, "Fe": {"a": 0.081, "b": 0.071, "c": 0.075}, "P": {"a": 0.064, "b": 0.062, "c": 0.069}, "O": {"a": 0.088, "b": 0.082, "c": 0.083}}}, "measured": ["Measured on LiFePO4 (Pnma): standard entropy 131 J/(mol K) (powder, 298.15 K, integration of heat capacity measured from 2 K)."], "ground_state": {"method": "r²SCAN+U", "program": "dft", "energy_above_hull_meV_per_atom": 12, "magnetic_order": "antiferromagnetic"}, "notes_on_the_results": {"notes": ["The zone's boundary is listed only where a wave doubles the cell. The softest mode there has 46% of its kinetic energy on Fe, 33% on O and 15% on P, and moves the atoms mostly along a.", "The forces are those of its calculated antiferromagnetic order at 0 K.", "The remaining notes are on the crystal's structure and ground state.", "The crystal lies 12 meV per atom above another structure of this formula, a measured one (COD 4001845) in space group Pnma.", "In rougher runs, whose k-points may differ, another magnetic order lies only 1.5 meV per Fe above the one that is given, and has a gap in r²SCAN+U that is about 0.6 eV narrower."]}, "run_times": {"this_property": ["r²SCAN+U single point, 17 runs (14 atoms, 64 k-points, spin-polarised): 23 to 53 s each on 4 vCPUs (AMD EPYC), summing to 13 min.", "r²SCAN+U single point, 74 runs (spin-polarised): from 23 s (28 atoms, 32 k-points) to 80 s (56 atoms, 16 k-points) on 16 vCPUs, summing to 49 min.", "PBEsol+U single point, 4 runs (14 atoms, spin-polarised): from 8 s (45 k-points, light settings) to 17 s (60 k-points) on 4 vCPUs (AMD EPYC), summing to 46 s.", "PBEsol+U single point (14 atoms, 288 k-points, spin-polarised): 12 s on 16 vCPUs (AMD EPYC).", "PBEsol+U search for the lowest filling of the orbitals, 2 runs (14 atoms, 3×3×3 k-mesh, spin-polarised, light settings): 7 to 24 s each on 4 vCPUs (AMD EPYC).", "PBEsol+U relaxation (14 atoms, 60 k-points, spin-polarised, 7 steps): 12 s on 16 vCPUs (AMD EPYC).", "PBEsol+U single point with band energies, 2 runs (14 atoms, 288 k-points, spin-polarised): 14 s (bands at 112 k-points) and 14 s (bands at 40 k-points) on 16 vCPUs (AMD EPYC).", "PBEsol+U DFPT permittivity and Born charges with their ground state (14 atoms, 60 k-points, 240-point k-mesh for the field's response in a reduced basis, 480-point k-mesh for the sum of the electric susceptibility, spin-polarised): 2.6 min on 16 vCPUs (AMD EPYC).", "phonopy, phonon spectrum and thermal properties from given force constants (14 atoms): 4 s on 4 vCPUs (AMD EPYC).", "phonopy, phonon density of states from given force constants (14 atoms): 3 s on 4 vCPUs (AMD EPYC).", "phonopy, phonon dispersion from given force constants (14 atoms): 2 s on 4 vCPUs (AMD EPYC).", "Together these used 15 vCPU-hours."]}}